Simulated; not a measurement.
{"formula": "Ti3Mn2Rh", "space_group": "P4/mmm", "property": "magnetic ground state among collinear orders", "method": {"name": "r²SCAN", "program": "dft", "known_error": "On metals of V to Ni other than oxides and halides in our tests, it told rightly whether a magnet has a net moment or is an antiferromagnet in 82 of 96, made strong magnets' net moments 14% too large on average, and gave moments to 13 of 22 that have no magnetic order. Its competing phases and elements may have used any of our builds. Put on one zero, their energies agreed within 0.13 meV per atom in nine of ten, but about one magnetic run in fifty ended in another state."}, "notes": ["The moments are spins alone, and a site's is that within a sphere whose radius is about 0.4 of its atom's shortest bond.", "A label such as Ti1 counts that element's sites, in the structure's order.", "Moments that are too large can reverse the polarisation's sign, as they do in iron.", "In our tests r²SCAN made most magnetic metals' net moments too large, a few by over half. A weak moment can be several times too large, and even a large one may not be real."], "caution": "Some of these results are doubtful; see the notes after them.", "values": {"magnetic_order": "ferrimagnetic", "kind_of_order_is_decided_in_this_method": true, "net_moment_μB_per_formula_unit": 0.65, "magnetisation_T": 0.092, "site_moments_μB": {"Ti1": -0.51, "Ti2": -0.33, "Mn": 1.09, "Rh": 0.04}, "spin_polarisation_at_fermi_level_percent": -64, "list_of_orders": [{"order": "the ground state's order (spins opposed in all of the Mn–Ti1 pairs at 2.61 Å, none of the Mn–Mn pairs at 3.01 Å and none at 6.07 Å)", "energy_meV_per_magnetic_atom": 0}, {"order": "spins opposed in all of the Mn–Ti1 pairs at 2.61 Å, none of the Mn–Mn pairs at 3.01 Å and all at 6.07 Å", "energy_meV_per_magnetic_atom": 4.2}, {"order": "spins opposed in 1/5 of the Mn–Mn pairs at 3.01 Å and none at 6.07 Å (no moment on Ti and 0.7 μB on Mn)", "energy_meV_per_magnetic_atom": 38}]}, "structure": {"cell": {"a": 3.006, "c": 9.074}, "sites": [["Ti", "1a", 0, 0, 0], ["Ti", "2g", 0, 0, 0.3214], ["Mn", "2h", 0.5, 0.5, 0.166], ["Rh", "1d", 0.5, 0.5, 0.5]], "relaxed_in": "r²SCAN", "starting_structure": "a calculated one from the Open Quantum Materials Database"}, "ground_state": {"method": "r²SCAN", "program": "dft", "energy_above_hull_meV_per_atom": 11}, "notes_on_the_results": {"notes": ["By their coarse meshes of k-points, the list's energies can be several meV off.", "The polarisation is averaged over about 0.1 eV, and is negative since it favours the minority spin.", "This is the lowest state found from 21 collinear starts. The list's distances and energies, per Mn, are from rougher runs with fewer k-points, on the structure relaxed from parallel spins. Some spins of a parallel start turned over by themselves, so there is no relaxed parallel state to compare with. The list leaves out further states, from +42 up."]}}